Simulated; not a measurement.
{"formula": "Sr2Ag4In5", "space_group": "Fmmm", "property": "electric field gradients and quadrupole couplings", "method": {"name": "r²SCAN", "program": "dft", "known_error": "In our tests on 74 crystals, 83 quadrupole couplings of various elements lay typically 10% from the measured ones, and within 25% four times in five, though small ones can be far off."}, "notes": ["Spin–orbit coupling is left out, which can move the gradients at and beside In. In our tests it moved some heavy elements' by next to nothing, and Bi's in Bi₂Se₃ by over half."], "caution": "Some of these results are doubtful; see the notes after them.", "values": {"sites": null}, "structure": {"cell": {"a": 6.107, "b": 10.328, "c": 17.779}, "sites": [["Sr", "8i", 0, 0, 0.3701], ["Ag", "16m", 0, 0.1458, 0.1334], ["In", "4a", 0, 0, 0], ["In", "8e", 0.25, 0.25, 0], ["In", "8f", 0.25, 0.25, 0.25]], "relaxed_in": "r²SCAN", "starting_structure": "a calculated one from the Alexandria database"}, "ground_state": {"method": "r²SCAN", "program": "dft", "energy_above_hull_meV_per_atom": 83, "magnetic_order": "none"}, "notes_on_the_results": {"notes": ["The gradients are for atoms at rest. Vzz is the tensor's principal value of largest size, in 10²¹ V/m², and η its asymmetry. C_Q is the size of eQVzz/h, for ¹¹⁵In, which has spin 9/2 and Q = +772 mb (Stone, IAEA, INDC(NDS)-0833, 2021). A site's number counts its element's sites in the structure's order. None is given as a value, since a gradient at In didn't settle.", "At In1, Vzz = −11.6 along c and η = 0.03, so ¹¹⁵In has C_Q = 216 MHz and its highest NQR line at 36.0 MHz.", "The gradient at In2 didn't settle, since its Vzz of about +2.88 changes by 0.78 on a coarser mesh of k-points.", "At In3, Vzz = −9.01 along c and η = 0.45, so ¹¹⁵In has C_Q = 168 MHz and its highest NQR line at 27.6 MHz. A coarser mesh of k-points changes it by 7%.", "By Löwdin's projections, In1's p orbital along the axis of Vzz holds 1.01 electrons, and the two across it 0.74 each on average; In3's p orbital along the axis of Vzz holds 0.91 electrons, and the two across it 0.76 each on average. These counts move charge from anions to cations, so they compare only between sites with like neighbours, and to about 0.03 electron. In our tests such counts followed large changes of a gradient, but not always those of about 10%.", "Vzz at other sites: Sr +3.29, Ag −5.34.", "At another element's site that isn't called unsure, a coarser mesh of k-points may change the gradient by up to a quarter, or by 0.04 × 10²¹ V/m² where it is small."]}, "run_times": {"this_property": ["r²SCAN single point with electric field gradients (11 atoms, 720 k-points): 14 s on 16 vCPUs (Intel Xeon).", "r²SCAN single point with electric field gradients (11 atoms, 300 k-points): 40 s on 4 vCPUs (Intel Xeon).", "r²SCAN single point (11 atoms, 300 k-points): 95 s on 4 vCPUs (Intel Xeon).", "Together these used 13 vCPU-minutes."]}}